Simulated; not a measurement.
{"formula": "La6As5S", "space_group": "C2/m", "property": "plasma frequency and Fermi velocity", "method": {"name": "r²SCAN+rVV10", "program": "The DFT code and BoltzTraP2 26.3.1", "known_error": "In our tests on 28 metals, its plasma frequencies missed the measured ones by 13% in the median and were mostly too high, most of all in the magnets Fe and FeSn, at 1.7 and 2.6 times the measured."}, "notes": ["BoltzTraP2 interpolated the bands from 183 irreducible k-points. The sums over the Fermi surface are at 300 K, without spin–orbit coupling. The plasma frequency is Drude's, unscreened. All electrons are taken to have one mean free path λ, which isn't calculated. Correlations that make electrons heavier are left out."], "structure": {"cell": {"a": 7.501, "b": 12.998, "c": 7.501, "beta": 109.46}, "sites": [["La", "4i", 0.2504, 0, 0.7504], ["La", "8j", 0.2499, 0.3335, 0.7501], ["As", "2a", 0, 0, 0], ["As", "4g", 0, 0.3332, 0], ["As", "4h", 0, 0.1668, 0.5], ["S", "2d", 0, 0.5, 0.5]], "relaxed_in": "r²SCAN+rVV10", "starting_structure": "a calculated one from the Alexandria database"}, "values": {"plasma_frequency_eV": 2.82, "rms_fermi_velocity_1e5_m_per_s": 6.5, "resistivity_times_mean_free_path_1e-16_ohm_m2": 40.5, "lowest_plasma_frequency_eV": 2.73, "highest_plasma_frequency_eV": 2.93, "resistivity_times_mean_free_path_along_best_axis_1e-16_ohm_m2": 37.0, "resistivity_times_mean_free_path_along_worst_axis_1e-16_ohm_m2": 43.0}, "ground_state": {"method": "r²SCAN+rVV10", "program": "dft", "energy_above_hull_meV_per_atom": 0, "magnetic_order": "none"}, "notes_on_the_results": {"notes": ["The plasma frequency is 2.93 eV at 15° from the normal to the bc plane, 2.81 along b and 2.73 at 15° from c, with a root mean square of 2.82. On their own k-mesh, these sums have 0.21 states per eV and atom at the Fermi level.", "The resistivity times λ is 37.0 × 10⁻¹⁶ Ω m² at 14° from the normal to the bc plane, 42.1 along b and 43.0 at 14° from c, with a harmonic mean of 40.5."]}, "run_times": {"this_property": ["r²SCAN+rVV10 single point with band energies, 3 runs (12 atoms, 135 k-points): from 17 s (bands at 68 k-points) to 36 s (bands at 320 k-points) on 16 vCPUs (AMD EPYC), summing to 79 s.", "BoltzTraP2, band interpolation and Boltzmann transport, 2 runs (12 atoms, 3 bands): 3 s (68 irreducible k-points) and 4 s (183 irreducible k-points) on 4 vCPUs (AMD EPYC).", "Together these used 22 vCPU-minutes."]}}